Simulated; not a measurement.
{"formula": "HfZrAu6", "space_group": "C2/m", "property": "Mössbauer parameters", "of": {"nucleus": "197Au"}, "method": {"name": "r²SCAN", "program": "dft", "known_error": "Those of linear gold(I) were 11 to 38% too small, and those of square-planar gold(III) up to 1.9 mm/s off, most of all where the measured one is near zero."}, "notes": ["Spin–orbit coupling is left out, which can move the gradients at and beside Hf and Au. In our tests it moved some heavy elements' by next to nothing, and Bi's in Bi₂Se₃ by over half.", "The line was fitted to shifts from −1.47 to +2.45 mm/s, so one outside that range may be further off."], "values": {"sites": {"Au1": {"isomer_shift_mm_per_s": null, "quadrupole_splitting_mm_per_s": -0.87, "Vzz_1e21_V_per_m2": -8.21, "asymmetry": 0.15, "Vzz_axis": "at 49° to its shortest bond (to Hf)"}, "Au2": {"isomer_shift_mm_per_s": null, "quadrupole_splitting_mm_per_s": -0.79, "Vzz_1e21_V_per_m2": -7.4, "asymmetry": 0.13, "Vzz_axis": "at 47° to its shortest bond (to Au)"}, "Au3": {"isomer_shift_mm_per_s": null, "quadrupole_splitting_mm_per_s": 0.39, "Vzz_1e21_V_per_m2": 3.66, "asymmetry": 0.03, "Vzz_axis": "at 47° to its shortest bond (to Au)"}}}, "structure": {"cell": {"a": 8.825, "b": 4.354, "c": 8.705, "beta": 119.55}, "sites": [["Hf", "2a", 0, 0, 0], ["Zr", "2c", 0, 0, 0.5], ["Au", "4i", 0.2495, 0, 0.3721], ["Au", "4i", 0.2505, 0, 0.8777], ["Au", "4i", 0.4976, 0, 0.7494]], "relaxed_in": "r²SCAN", "starting_structure": "a calculated one from the Alexandria database"}, "ground_state": {"method": "r²SCAN", "program": "dft", "energy_above_hull_meV_per_atom": 57, "magnetic_order": "none"}, "notes_on_the_results": {"notes": ["The parameters are for atoms at rest. Velocities are for the γ ray of 77.3 keV. The splitting has the sign of eQVzz, for the ground level's tabulated quadrupole moment Q of +547 mb (Stone, IAEA, INDC(NDS)-0833, 2021). A site's number counts its element's sites in the structure's order.", "At Au1 the isomer shift comes out as +3.80 mm/s.", "At Au2 the isomer shift comes out as +3.71 mm/s.", "At Au3 the isomer shift comes out as +1.38 mm/s.", "By Löwdin's projections in the DFT code, Au1's d orbitals hold 9.60 electrons, and dxy + dx²−y² − (dxz + dyz)/2 − dz² is +0.02, with z along the axis of Vzz; Au2's d orbitals hold 9.59 electrons, and dxy + dx²−y² − (dxz + dyz)/2 − dz² is +0.02, with z along the axis of Vzz; Au3's d orbitals hold 9.66 electrons, and dxy + dx²−y² − (dxz + dyz)/2 − dz² is −0.04, with z along the axis of Vzz. These counts move charge from anions to cations, so they compare only between sites with like neighbours, and to about 0.03 electron. A positive imbalance makes Vzz more positive, but uneven p orbitals, which aren't counted, often outweigh it.", "The isomer shift is against a source in Pt, from the density at the nucleus by a straight line that is fitted to the measured shifts of 12 sites. It misses those by nearly a fifth of their range, so the shift isn't given as a value."]}, "run_times": {"this_property": ["r²SCAN single point with electric field gradients (8 atoms, 2,688 k-points): 1.8 min on 16 vCPUs (Intel Xeon).", "r²SCAN single point with electric field gradients on a coarser k-mesh as a check (8 atoms, 1,536 k-points): 73 s on 16 vCPUs (Intel Xeon).", "r²SCAN single point (8 atoms, 576 k-points): 30 s on 16 vCPUs (Intel Xeon).", "Together these used 56 vCPU-minutes."]}}